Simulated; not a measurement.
{"material": "amorphous SiO₂/largely crystalline HfO₂ with an oxide layer of 50% Dy and 50% W", "family": "dipole layers between amorphous silica and largely crystalline hafnia", "design": {"dopant": "Dy", "codopant": "W", "share": 50}, "added_cations_1e14_per_cm2": {"Dy": 3.63, "W": 3.63}, "method": "Learned potentials made this structure. NEP89 quenched the two films, and PET-MAD relaxed them, and then, with every mass set to 25 u, melted the middle of the stack at 5000 K, held it at 3200 K for 4.5 ps, cooled it to 1400 K in 9 ps and then to 100 K, and relaxed it. r²SCAN in our DFT code at 500 eV (PAW, Γ point, dipole correction) then relaxed it for up to 12 steps, towards 0.12 eV/Å. Atoms tagged 0 stayed where the potentials put them, and those tagged 2 moved as one body. The undoped stacks' and crystalline oxides' values were calculated beforehand in our DFT code, with the same PAW files. A threshold shift is the vacuum step of a blank, which is the same stack with a layer of HfO₂, less this stack's. The learned potential is poor for open 4f shells, so it melted Y in place of Dy, and only the DFT relaxation tells the two apart. There Dy is trivalent, with its 4f electrons held in the core, so their levels are left out of the gap.", "check_against_measurements": "This method missed its check: for six elements, differences between mean shifts were 0.32 V off, where 0.25 was allowed and predicting no change gives 0.44. That supports a large change's direction, and not its size. The other quantities are unchecked. Measured with Dy alone, in other stacks: about −0.25 V from a 1 nm cap, of which an unknown share reached the interface (Van Elshocht et al., Journal of Vacuum Science and Technology B 27, 209, 2009). No measured shift was compared for W.", "limits": "There is no silicon channel, gate metal or fixed charge, and the layer was put at the interface by hand. The potentials have no explicit long-range electrostatics. PET-MAD's energies favour large dipoles more than r²SCAN's do, so it probably exaggerates differences between layers. The slab's free faces can set its gap. The melt's height is fixed by an assumed volume for each oxide, which the added thickness mostly repeats.", "note": "This is one small glass. Its step scatters from glass to glass by 0.6 to 1.2 V, depending on the layer, so only the mean of many is a prediction. A state's shares are as our DFT code divides it among the atoms, and another division would give other shares.", "caution": "Some of these results are doubtful; see the notes after them.", "zero_of_the_shifts": "The blank only adds HfO₂ to HfO₂, which should shift nothing, yet its vacuum step lies 0.26 ± 0.05 V from that of the stack with no layer, for an unknown cause. So the zero of these shifts is unsure by about that much, and those from the blank were mostly more negative than the measured ones.", "threshold_shift_of_all_cells_V": {"mean": -0.297, "standard_error": 0.073, "cells": 128, "mean_from_the_stack_with_no_layer": -0.032}, "r2SCAN": {"vacuum_step_hafnia_less_silica_eV": 0.733, "slab_gap_eV": 3.452, "highest_filled_state_shares": {"O": 0.95, "Si": 0.0, "Hf": 0.05, "W": 0.0, "Dy": 0.0}, "lowest_empty_state_shares": {"O": 0.5, "Si": 0.09, "Hf": 0.01, "W": 0.36, "Dy": 0.05}, "threshold_shift_V": -2.321, "largest_force_left_eV_per_angstrom": 0.74, "dopants": {"Dy": {"effective_coordination_number": 5.74, "oxygen_bond_angstrom": 2.282, "share_of_its_oxygens_on_Si": 0.09, "share_of_its_oxygens_on_Hf": 0.52}, "W": {"effective_coordination_number": 4.29, "oxygen_bond_angstrom": 1.814, "share_of_its_oxygens_on_Si": 0.0, "share_of_its_oxygens_on_Hf": 0.44}}, "Si_O_Si_bridges": 48, "oxygens_on_one_Si": 0, "O_O_bonds": 0}, "structure_from_the_learned_potentials": {"cell_angstrom": [10.5, 10.5, 30.0], "elements": "O Si O O Si O O O O O O O Si Si O O Si Si O O Si O O O O O O Si Si O Si Si O Si Si Si O Si O O O Si Si O O O O O Si Si O O Si Si O O O O O O Si O O O O Si O O O O Si O O O O Hf O O Hf O O O O O O O Hf O O O O O O Hf O O O O Hf O O O Hf Hf O O Hf Hf O O O O O O O O Hf O Hf O Hf Hf O Hf O Hf O Hf O Hf Hf O Hf O O Hf O Hf Hf O O Hf O Hf O W O Dy O O W O O O W Dy O O O O O O W O O O Dy O Dy O", "tags": "11101010001001110000010010011111101100010101111100010010000101001011001012222211221111222121212211221211112221111112122212222121211121212221121111111111111111111111111111", "positions_angstrom": [[3.69, 4.841, 12.552], [1.921, 8.184, 11.881], [10.238, 1.913, 11.029], [10.174, 3.996, 5.216], [6.019, 1.592, 11.778], [6.128, 1.006, 5.694], [5.672, 1.523, 10.19], [4.032, 7.667, 8.317], [0.287, 7.834, 7.532], [8.171, 8.088, 7.881], [5.314, 0.246, 12.409], [9.475, 1.37, 5.607], [5.433, 10.312, 6.588], [3.202, 4.134, 9.5], [9.814, 8.366, 9.842], [8.892, 10.127, 11.445], [9.619, 8.668, 8.281], [2.504, 10.096, 6.849], [2.319, 4.42, 5.594], [2.261, 8.677, 6.047], [0.765, 8.012, 5.987], [6.831, 7.028, 9.912], [1.303, 0.606, 6.477], [10.314, 9.224, 5.376], [8.339, 7.553, 11.938], [5.412, 8.695, 6.27], [7.575, 3.194, 5.518], [2.282, 5.226, 11.843], [4.69, 9.336, 11.876], [2.493, 5.422, 10.242], [6.813, 7.047, 11.525], [8.779, 1.155, 10.966], [10.228, 4.172, 9.804], [4.936, 7.294, 7.013], [5.086, 4.401, 11.809], [0.676, 3.202, 10.676], [6.409, 2.52, 7.82], [6.594, 1.3, 8.881], [6.242, 6.45, 7.46], [2.106, 2.93, 9.867], [8.523, 5.543, 8.44], [9.46, 8.637, 11.397], [10.264, 0.127, 6.261], [8.121, 1.213, 9.465], [1.144, 4.066, 12.01], [3.203, 8.976, 12.549], [6.25, 5.55, 11.958], [5.744, 8.123, 12.128], [9.132, 2.937, 5.924], [0.816, 5.0, 5.848], [6.099, 10.469, 8.071], [2.217, 8.072, 10.304], [6.217, 2.586, 6.195], [9.75, 4.507, 8.313], [1.941, 6.662, 12.564], [9.269, 3.171, 7.528], [0.504, 5.069, 7.446], [4.152, 6.164, 6.136], [0.719, 6.55, 5.284], [4.423, 9.418, 10.28], [3.755, 4.588, 6.367], [4.656, 4.105, 10.249], [2.544, 9.824, 8.442], [3.454, 4.271, 7.931], [0.401, 8.633, 12.165], [7.463, 6.754, 8.453], [5.457, 2.957, 12.436], [7.631, 1.734, 11.964], [3.888, 0.28, 6.447], [4.923, 3.544, 5.868], [3.325, 8.723, 9.314], [9.679, 10.195, 7.723], [3.922, 9.325, 19.128], [2.814, 2.456, 22.764], [0.088, 2.448, 22.959], [4.218, 7.698, 23.254], [2.846, 0.7, 24.715], [8.098, 0.7, 24.716], [0.014, 4.042, 19.381], [6.539, 9.184, 18.91], [0.082, 5.945, 22.963], [8.092, 4.199, 24.73], [1.436, 4.061, 20.83], [3.932, 4.139, 21.139], [1.199, 9.412, 18.935], [8.044, 2.235, 15.951], [9.465, 4.195, 23.255], [2.842, 4.197, 24.725], [0.407, 0.693, 24.774], [1.418, 7.739, 20.851], [2.805, 5.942, 22.767], [6.717, 0.734, 20.652], [8.055, 5.943, 22.769], [7.777, 6.033, 20.664], [8.065, 2.459, 22.769], [0.088, 9.443, 22.956], [5.532, 7.248, 17.337], [3.909, 7.698, 21.145], [1.556, 2.448, 24.347], [8.095, 7.696, 24.72], [1.399, 0.677, 20.761], [5.653, 7.703, 24.784], [5.135, 7.641, 19.448], [10.401, 0.649, 19.375], [10.366, 0.409, 17.116], [9.214, 4.315, 20.936], [4.218, 4.199, 23.254], [6.807, 2.451, 24.351], [5.334, 9.447, 22.963], [3.864, 2.532, 19.051], [9.221, 0.694, 21.114], [5.228, 4.582, 17.369], [9.208, 7.7, 21.145], [0.385, 5.502, 14.745], [2.185, 4.132, 16.279], [0.403, 7.696, 24.779], [5.177, 4.293, 19.503], [5.658, 0.699, 24.777], [9.47, 7.694, 23.252], [5.651, 4.199, 24.783], [7.756, 9.451, 20.671], [4.224, 0.701, 23.251], [2.843, 7.696, 24.722], [6.802, 5.948, 24.355], [5.339, 2.452, 22.962], [7.798, 2.451, 20.602], [5.331, 5.951, 22.968], [2.607, 9.435, 20.629], [2.812, 9.446, 22.766], [2.435, 5.937, 20.673], [10.413, 7.711, 19.419], [9.225, 2.358, 19.162], [1.554, 9.443, 24.347], [6.179, 4.298, 15.2], [8.064, 9.446, 22.767], [2.612, 2.37, 20.658], [0.4, 4.195, 24.781], [9.475, 0.695, 23.249], [6.805, 9.448, 24.349], [3.931, 0.703, 21.064], [1.258, 2.384, 18.83], [1.551, 5.943, 24.351], [6.678, 4.121, 20.921], [6.305, 2.912, 16.701], [8.74, 6.593, 18.929], [1.35, 9.047, 16.822], [6.316, 5.937, 19.313], [5.24, 0.6, 19.062], [2.403, 0.04, 16.789], [2.435, 7.647, 17.044], [0.432, 4.119, 15.868], [4.924, 1.567, 16.764], [1.247, 8.706, 15.05], [9.502, 0.231, 14.262], [5.727, 5.943, 15.995], [7.846, 8.052, 17.387], [9.128, 9.479, 19.191], [4.407, 6.486, 14.907], [9.97, 4.384, 17.335], [6.54, 2.697, 18.755], [10.231, 8.13, 17.256], [3.798, 5.932, 19.252], [9.062, 0.716, 15.84], [7.331, 6.659, 15.656], [7.867, 9.989, 16.324], [6.616, 7.752, 20.976], [2.253, 6.767, 15.008], [0.128, 2.505, 15.25], [2.817, 2.11, 17.151], [0.878, 5.895, 19.203]]}, "structure_after_r2SCAN": {"cell_angstrom": [10.5, 10.5, 30.0], "elements": "O Si O O Si O O O O O O O Si Si O O Si Si O O Si O O O O O O Si Si O Si Si O Si Si Si O Si O O O Si Si O O O O O Si Si O O Si Si O O O O O O Si O O O O Si O O O O Si O O O O Hf O O Hf O O O O O O O Hf O O O O O O Hf O O O O Hf O O O Hf Hf O O Hf Hf O O O O O O O O Hf O Hf O Hf Hf O Hf O Hf O Hf O Hf Hf O Hf O O Hf O Hf Hf O O Hf O Hf O W O Dy O O W O O O W Dy O O O O O O W O O O Dy O Dy O", "tags": "11101010001001110000010010011111101100010101111100010010000101001011001012222211221111222121212211221211112221111112122212222121211121212221121111111111111111111111111111", "positions_angstrom": [[3.749, 4.926, 12.556], [1.937, 8.169, 11.924], [10.241, 1.901, 10.999], [10.174, 3.996, 5.216], [6.027, 1.593, 11.774], [6.128, 1.006, 5.694], [5.674, 1.537, 10.184], [4.032, 7.667, 8.317], [0.287, 7.834, 7.532], [8.171, 8.088, 7.881], [5.366, 0.219, 12.388], [9.475, 1.37, 5.607], [5.433, 10.312, 6.588], [3.194, 4.125, 9.5], [9.809, 8.403, 9.846], [8.91, 10.134, 11.498], [9.619, 8.668, 8.281], [2.504, 10.096, 6.849], [2.319, 4.42, 5.594], [2.261, 8.677, 6.047], [0.765, 8.012, 5.987], [6.834, 7.05, 9.902], [1.303, 0.606, 6.477], [10.314, 9.224, 5.376], [8.345, 7.55, 11.927], [5.412, 8.695, 6.27], [7.575, 3.194, 5.518], [2.279, 5.214, 11.859], [4.714, 9.322, 11.857], [2.499, 5.404, 10.254], [6.834, 7.028, 11.514], [8.784, 1.146, 10.967], [10.233, 4.172, 9.8], [4.936, 7.294, 7.013], [5.115, 4.392, 11.794], [0.684, 3.188, 10.664], [6.409, 2.52, 7.82], [6.594, 1.3, 8.881], [6.242, 6.45, 7.46], [2.098, 2.915, 9.834], [8.523, 5.543, 8.44], [9.474, 8.638, 11.412], [10.264, 0.127, 6.261], [8.116, 1.174, 9.466], [1.173, 4.03, 11.997], [3.249, 8.96, 12.541], [6.307, 5.509, 11.892], [5.729, 8.07, 12.118], [9.132, 2.937, 5.924], [0.816, 5.0, 5.848], [6.099, 10.469, 8.071], [2.227, 8.08, 10.33], [6.217, 2.586, 6.195], [9.75, 4.507, 8.313], [1.991, 6.651, 12.562], [9.269, 3.171, 7.528], [0.504, 5.069, 7.446], [4.152, 6.164, 6.136], [0.719, 6.55, 5.284], [4.445, 9.414, 10.263], [3.755, 4.588, 6.367], [4.645, 4.088, 10.252], [2.544, 9.824, 8.442], [3.454, 4.271, 7.931], [0.406, 8.588, 12.174], [7.463, 6.754, 8.453], [5.426, 2.942, 12.437], [7.636, 1.759, 11.942], [3.888, 0.28, 6.447], [4.923, 3.544, 5.868], [3.321, 8.718, 9.326], [9.679, 10.195, 7.723], [4.862, 8.613, 19.148], [3.743, 1.757, 22.784], [1.018, 1.749, 22.978], [5.148, 6.998, 23.274], [3.776, 0.0, 24.735], [9.027, 0.001, 24.735], [0.961, 3.342, 19.405], [7.493, 8.49, 18.882], [1.011, 5.245, 22.983], [9.021, 3.5, 24.749], [2.365, 3.35, 20.853], [4.861, 3.442, 21.148], [2.144, 8.688, 18.952], [9.068, 1.518, 16.148], [10.394, 3.496, 23.274], [3.771, 3.497, 24.744], [1.337, -0.006, 24.793], [2.354, 7.047, 20.895], [3.735, 5.243, 22.787], [7.65, 0.032, 20.654], [8.985, 5.243, 22.788], [8.706, 5.333, 20.687], [8.994, 1.759, 22.788], [1.018, 8.744, 22.975], [6.472, 6.536, 17.323], [4.849, 6.99, 21.157], [2.485, 1.748, 24.366], [9.024, 6.996, 24.739], [2.335, -0.04, 20.789], [6.583, 7.003, 24.804], [6.074, 6.939, 19.454], [11.345, -0.048, 19.409], [11.322, -0.288, 17.141], [10.144, 3.617, 20.946], [5.147, 3.5, 23.273], [7.736, 1.751, 24.371], [6.264, 8.748, 22.982], [4.793, 1.835, 19.055], [10.153, -0.008, 21.125], [6.244, 3.905, 17.388], [10.138, 7.006, 21.163], [1.797, 4.898, 14.734], [3.32, 3.687, 16.784], [1.333, 6.997, 24.799], [6.111, 3.593, 19.518], [6.587, -0.0, 24.796], [10.399, 6.994, 23.271], [6.58, 3.5, 24.802], [8.692, 8.757, 20.684], [5.153, 0.002, 23.27], [3.772, 6.996, 24.741], [7.731, 5.249, 24.374], [6.268, 1.752, 22.981], [8.73, 1.756, 20.618], [6.261, 5.251, 22.988], [3.553, 8.727, 20.657], [3.742, 8.747, 22.786], [3.38, 5.234, 20.7], [11.355, 7.004, 19.469], [10.168, 1.659, 19.181], [2.484, 8.744, 24.366], [7.127, 3.58, 15.198], [8.994, 8.747, 22.786], [3.549, 1.666, 20.674], [1.33, 3.495, 24.8], [10.404, -0.004, 23.268], [7.734, 8.748, 24.368], [4.871, 0.004, 21.063], [2.194, 1.663, 18.869], [2.48, 5.244, 24.37], [7.604, 3.417, 20.939], [7.244, 2.225, 16.733], [9.677, 5.889, 18.955], [2.304, 8.347, 16.868], [7.254, 5.24, 19.337], [6.154, -0.094, 19.091], [3.384, -0.684, 16.904], [3.437, 6.969, 16.836], [1.727, 3.625, 16.032], [5.847, 0.916, 16.738], [2.062, 8.225, 15.078], [10.605, -0.025, 14.254], [6.691, 5.244, 15.99], [8.816, 7.335, 17.42], [10.065, 8.779, 19.193], [5.419, 5.82, 14.835], [11.024, 3.776, 17.326], [7.471, 1.986, 18.779], [11.216, 7.393, 17.3], [4.736, 5.236, 19.269], [10.034, 0.006, 15.87], [8.315, 5.924, 15.69], [8.915, 9.139, 16.064], [7.549, 7.07, 20.977], [3.321, 6.442, 14.709], [1.785, 1.933, 15.514], [3.712, 1.422, 17.142], [1.825, 5.204, 19.256]]}, "notes_on_the_results": {"known_limit": "Where our DFT code holds a lanthanide's 4f shell in the core, it uses pslibrary's PAW files with an added f projector. That projector was set by agreement with VASP, so a repeat in VASP isn't wholly independent. "}, "run_times": ["melt and quench of 2 cells with the learned potential PET-MAD, 64 runs (170 atoms): 2,054 to 5,430 s each on 4 vCPUs (AMD EPYC, Intel Xeon).", "r²SCAN relaxation in our DFT code, 128 runs (170 atoms): 115 to 960 s each on 16 vCPUs (AMD EPYC, Intel Xeon).", "HSE06 single point in our DFT code, 4 runs (170 atoms): 704 to 1,156 s each on 16 vCPUs (AMD EPYC, Intel Xeon)."]}